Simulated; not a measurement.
{"formula": "NpSbSe4", "space_group": "C2/m", "property": "band gap", "method": {"name": "HSE06, without phonons or spin–orbit coupling", "program": "dft", "known_error": "In our tests HSE06 left no gap in two magnets that are measured to have one of about 1 eV or more."}, "notes": ["The calculation keeps the crystal's symmetry, so it could miss a gap that needs orbitals or charges to order, or atoms to pair.", "The remaining notes are on the crystal's structure and ground state.", "A partly filled 5f shell has several states in r²SCAN, and a calculation can end in one that is up to 0.1 eV per atom above the lowest, with another gap and another ranking of the magnetic orders.", "The ground state's moments on neptunium are the spins alone, without the orbital moments that spin–orbit coupling brings. The real moments on neptunium, and their order, may be quite different, or they may vanish.", "r²SCAN puts the filled 5f levels of neptunium too high and the empty ones too low, which can close a gap.", "r²SCAN+rVV10 can give a metal moments that are too large, or that the real one lacks, and can choose the wrong order."], "caution": "Some of these results are doubtful; see the notes after them.", "structure": {"cell": {"a": 14.269, "b": 4.013, "c": 6.987, "beta": 120.11}, "sites": [["Np", "2a", 0, 0, 0], ["Sb", "2d", 0, 0.5, 0.5], ["Se", "4i", 0.129, 0, 0.7977], ["Se", "4i", 0.3738, 0, 0.6988]], "relaxed_in": "r²SCAN+rVV10", "starting_structure": "a guess, made by putting other elements into a known structure and scaling its cell"}, "values": {"band_gap_eV": 0.0}, "ground_state": {"method": "r²SCAN+rVV10", "program": "dft", "energy_above_hull_meV_per_atom": 135, "band_gap_eV": 0.0, "band_gap_with_spin_orbit_eV": 0.0, "magnetic_order": "antiferromagnetic"}, "notes_on_the_results": {"notes": ["HSE06's state is the lower of two that were found with the d or f orbitals filled differently, by 20 meV per atom."]}, "run_times": {"this_property": ["HSE06 single point with band energies (12 atoms, 54 k-points, bands at 9 k-points, spin-polarised): 59 min on 16 vCPUs (Intel Xeon).", "HSE06 single point with band energies (12 atoms, 54 k-points, bands at 9 k-points, spin-polarised): 58 min on 32 vCPUs (Intel Xeon).", "PBEsol+U single point, 3 runs (12 atoms, 12 k-points, spin-polarised): 17 s to 4.2 min each on 4 vCPUs (Intel Xeon), summing to 4.8 min.", "PBEsol+U search for the lowest filling of the orbitals (12 atoms, 12 k-points, spin-polarised, light settings): 4.4 min on 4 vCPUs (Intel Xeon).", "HSE06 single point with band energies, with its SCF unconverged, 4 runs (12 atoms, 54 k-points, bands at 9 k-points, spin-polarised): 5.4 to 8.5 min each on 32 vCPUs (Intel Xeon), summing to 28 min.", "Together these used 62 vCPU-hours."]}}